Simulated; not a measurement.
{"formula": "CuAl3As2Se2", "space_group": "P-4m2", "property": "surface energy and band edges", "of": {"face": "(1 1 4)", "termination": "CuAl3As2Se2, with CuAl3As2Se2 at 1.99 Å beneath it as cut"}, "method": {"name": "r²SCAN on a slab", "program": "dft", "known_error": "In our r²SCAN tests on ten faces, ionisation energies were 0.8 eV too low on average and up to 1.7 (MgO and ZnO), and seven faces' affinities 0.4 eV off on average and up to 1.2; the surface energy is untested."}, "notes": ["The band edges are the crystal's own, and leave out the face's states in the gap.", "The cut breaks 4.5 Al–As (2.44 to 2.45 Å), 2.2 Al–Se (2.43 Å) and 2.2 Cu–Se (2.42 Å) bonds per nm², for the two new faces together.", "The slab is bare and stoichiometric. A learned potential (PET-OMat) chose its cut and starting positions, from which r²SCAN relaxed it, with its middle held. A reconstruction may have been missed.", "The remaining notes are on the crystal's structure and ground state.", "r²SCAN puts Cu's and Ag's filled d levels too high, so such a compound's gap is typically 0.6 to 1.1 eV too narrow, and can close."], "values": {"surface_energy_J_per_m2": 0.67, "ionisation_energy_eV": 5.04, "electron_affinity_eV": 3.64, "gap_at_face_eV": 0.87, "empty_surface_states_below_conduction_bottom_eV": 0.53, "tensile_surface_stress_averaged_over_directions_N_per_m": 0.6, "outer_atoms_move_out_from_slab_middle_A": {"Se": {"least": 0.03, "greatest": 0.32}, "Al": {"least": -0.59, "greatest": -0.45}, "As": 0.23, "Cu": -0.6}}, "structure": {"cell": {"a": 3.972, "c": 11.271}, "sites": [["Cu", "1a", 0, 0, 0], ["Al", "1d", 0, 0, 0.5], ["Al", "2f", 0.5, 0.5, 0.2469], ["As", "2g", 0, 0.5, 0.3728], ["Se", "2g", 0, 0.5, 0.8779]], "relaxed_in": "r²SCAN", "starting_structure": "a calculated one, made by putting other elements into a structure from the Materials Project or the Crystallography Open Database and relaxing it with the learned potential PET-OMat", "slab": {"atoms": 72, "thickness_A": 17.9, "surface_cell": {"a": 5.62, "b": 15.91, "gamma": 90.0}}}, "ground_state": {"method": "r²SCAN", "program": "dft", "energy_above_hull_meV_per_atom": 10, "magnetic_order": "none"}, "notes_on_the_results": {"notes": ["A calculation of the band edges in HSE06 failed."]}, "run_times": {"this_property": ["The learned potential PET-OMat, first guess at the structure, which DFT may not use (8 atoms): 15 s on 4 vCPUs (Intel Xeon).", "The learned potential PET-OMat, screening and relaxations of candidate slabs, 2 runs (at most 128 atoms): 48 s (1 face) and 4.0 min (14 faces) on 16 vCPUs.", "r²SCAN relaxation in a fixed cell (16 atoms, 9 k-points, cell with vacuum, 4 steps): 14 s on 4 vCPUs (Intel Xeon 6975P-C).", "r²SCAN relaxation in a fixed cell, 3 runs (cell with vacuum): from 16 s (32 atoms, 9 k-points, 4 steps) to 98 s (72 atoms, 8 k-points, 5 steps) on 16 vCPUs (AMD EPYC), summing to 2.9 min.", "r²SCAN single point, 5 runs: from 12 s (16 atoms, 9 k-points, cell with vacuum) to 49 s (32 atoms, 16 k-points, cell with vacuum) on 4 vCPUs, summing to 2.2 min.", "r²SCAN single point, 3 runs (cell with vacuum): from 34 s (48 atoms, 6 k-points) to 69 s (72 atoms, 10 k-points) on 16 vCPUs (AMD EPYC), summing to 2.6 min.", "r²SCAN single point with band energies, 2 runs (cell with vacuum): 23 s (32 atoms, 16 k-points, bands at 17 k-points) and 3.3 min (72 atoms, 10 k-points, bands at 18 k-points) on 16 vCPUs (AMD EPYC).", "r²SCAN single point with band energies, 2 runs (8 atoms, bands at 1 k-point): 7 s (36 k-points) and 12 s (147 k-points) on 4 vCPUs (AMD EPYC).", "HSE06 single point with band energies (8 atoms, 147 k-points, bands at 3 k-points): 36 s on 16 vCPUs (AMD EPYC).", "HSE06 single point (16 atoms, 9 k-points, cell with vacuum): 76 s on 16 vCPUs (AMD EPYC).", "HSE06 single point, unfinished (48 atoms, 6 k-points, cell with vacuum): 5.0 h on 16 vCPUs (AMD EPYC).", "Together these used 84 vCPU-hours.", "These runs were for 2 cuts of its faces together."]}}